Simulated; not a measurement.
{"formula": "BaCdZn2F8", "space_group": "P-1", "property": "relaxed structure and formation energy", "method": {"name": "r²SCAN", "program": "dft", "known_error": "On oxides and halides in our tests, it missed measured formation enthalpies by 0.07 eV per atom and volumes by 1% on average. Its competing phases and elements may have used any of our builds. Put on one zero, their energies agreed within 0.13 meV per atom in nine of ten, but about one magnetic run in fifty ended in another state."}, "notes": ["The hull is built from a list of measured and predicted phases of these elements, in the same method. Most of those were relaxed by a learned potential and then loosely by DFT, which in a few left the potential's cell as it was.", "A label such as F1 counts that element's sites, in the structure's order.", "The formation energy is relative to bcc Ba, hcp Cd, hcp Zn and F₂ molecules.", "Our list of phases has no other structure of this formula, so none was compared.", "The gap of a halide in r²SCAN is typically 25 to 35% too narrow, by our tests."], "structure": {"cell": {"a": 4.134, "b": 5.243, "c": 8.276, "alpha": 95.45, "beta": 90.24, "gamma": 98.56}, "sites": [["Ba", "1a", 0, 0, 0], ["Cd", "1b", 0, 0, 0.5], ["Zn", "2i", 0.4324, 0.5541, 0.6888], ["F", "2i", 0.0846, 0.2846, 0.3089], ["F", "2i", 0.1384, 0.2451, 0.7356], ["F", "2i", 0.4183, 0.7357, 0.4886], ["F", "2i", 0.4402, 0.7226, 0.9081]], "relaxed_in": "r²SCAN", "before_relaxation": {"source": "a calculated one from the Alexandria database", "space_group": "P-1", "cell": {"a": 4.461, "b": 5.297, "c": 8.186, "alpha": 95.27, "beta": 90.65, "gamma": 97.32}, "sites": [["Ba", "1a", 0, 0, 0], ["Cd", "1b", 0, 0, 0.5], ["Zn", "2i", 0.4611, 0.5499, 0.6931], ["F", "2i", 0.1126, 0.2621, 0.3034], ["F", "2i", 0.1655, 0.2535, 0.734], ["F", "2i", 0.3823, 0.7241, 0.4889], ["F", "2i", 0.4398, 0.7346, 0.9119]]}}, "values": {"formation_energy_eV_per_atom": -2.901, "energy_above_hull_meV_per_atom": 83, "cohesive_energy_eV_per_atom": 3.99, "band_gap_eV": 4.49, "gap_is_direct": false, "least_direct_gap_eV": 4.67, "density_g_per_cm3": 5.01, "volume_Å3_per_atom": 14.71, "magnetic_order": "none", "dimensions_of_bonding": 3, "is_polar": false, "nearest_neighbours_Å": {"Zn–F": 1.94, "Cd–F": 2.25, "Ba–F": 2.57}, "neighbours": {"Ba": "8 F at 2.57 to 2.83 Å", "Cd": "8 F at 2.25 to 2.59 Å [CdF₈ cube]", "Zn": "6 F at 1.94 to 2.41 Å [ZnF₆ trigonal prism]", "F1": "2 Zn at 2.05 and 2.41 Å, 1 Cd at 2.27 Å and 1 Ba at 2.83 Å", "F2": "1 Zn at 1.95 Å, 1 Cd at 2.25 Å (Zn–F–Cd 108°) and 1 Ba at 2.66 Å", "F3": "2 Zn at 1.99 and 2.17 Å and 2 Cd at 2.37 and 2.59 Å", "F4": "1 Zn at 1.94 Å and 2 Ba at 2.57 and 2.61 Å"}, "shortest_distances_of_other_pairs_Å": {"Zn–Zn": 3.19, "Cd–Zn": 3.41, "Ba–Zn": 3.84}, "lowest_mixture_of_other_formulas": [{"formula": "Ba2Zn3F10", "space_group": "C2/m", "share_of_atoms": 0.469, "formation_energy_eV_per_atom": -3.253, "structure_is_from": "the Materials Project"}, {"formula": "Ba2Zn7F18", "space_group": "P-1", "share_of_atoms": 0.281, "formation_energy_eV_per_atom": -2.968, "structure_is_from": "the Materials Project"}, {"formula": "CdF2", "space_group": "Fm-3m", "share_of_atoms": 0.25, "formation_energy_eV_per_atom": -2.495, "structure_is_from": "the Materials Project"}], "energy_above_that_mixture_meV_per_atom": 83}, "notes_on_the_results": {"notes": ["DFT reaches this structure both by itself and after a learned potential has taken the relaxation's first steps. No distortion of lower symmetry was looked for, except any that an order of spins or orbitals brings, so the crystal may be unstable against one.", "Through its 8 F, Ba shares edges with 2 Ba, 2 Cd and 4 Zn, and corners with 2 Zn. Through its 8 F, Cd shares edges with 2 Ba, 2 Cd and 6 Zn, and corners with 2 Zn. Through its 6 F, Zn shares edges with 2 Ba, 3 Cd and 1 Zn, and corners with 1 Ba, 1 Cd and 2 Zn (Zn–F–Zn 136°).", "No moments survive from a start with parallel spins.", "The band gap is indirect, from the zone-boundary point k = (0.5, 0, −0.5) to Γ. The least direct gap lies at Γ. Here k is in the reciprocal axes of the conventional cell."]}, "run_times": {"relaxation_and_ground_state": ["The learned potential PET-MAD, first guess at the structure, which DFT may not use (12 atoms): 11 s on 4 vCPUs (AMD EPYC).", "r²SCAN single point, 2 runs (12 atoms, 60 k-points, spin-polarised): 23 to 29 s each on 4 vCPUs (Intel Xeon).", "r²SCAN single point (12 atoms, 216 k-points): 11 s on 16 vCPUs (Intel Xeon).", "r²SCAN relaxation, 3 runs (12 atoms): from 7 s (60 k-points, 5 steps) to 9 s (40 k-points, 2 steps) on 16 vCPUs (Intel Xeon), summing to 25 s.", "r²SCAN single point with band energies (12 atoms, 60 k-points, bands at 193 k-points): 12 s on 16 vCPUs (Intel Xeon).", "r²SCAN single point with band energies (12 atoms, 60 k-points, bands at 44 k-points): 28 s on 4 vCPUs (Intel Xeon).", "Together these used 19 vCPU-minutes."]}}